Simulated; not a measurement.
{"formula": "Cu3Sb", "space_group": "Pmmn", "property": "pair of antisites", "of": {"defect": "Cu and Sb on each other's sites", "charge": 0}, "method": {"name": "r²SCAN supercell, relaxed in a fixed cell", "program": "dft", "known_error": "It wasn't checked against measurement; in our tests larger cells changed it by up to 0.52 eV, and may change it by more where the two atoms aren't neighbours or leave their sites."}, "notes": ["Two nearby atoms of unlike elements, from among Cu and Sb, were exchanged in a supercell of 64 atoms that repeats every 10.1 Å, and all atoms were relaxed in the fixed cell.", "An element's sites are numbered in the order in which the structure lists them.", "The values leave out spin–orbit coupling.", "The remaining notes are on the crystal's structure and ground state.", "A real form can lie above another if it is made at high pressure or temperature. DFT can also misrank two forms, as r²SCAN puts rutile above anatase, and hcp Co above bcc."], "caution": "The crystal's structure or ground state is in some doubt; see the notes after the results.", "structure": {"origin_choice": 2, "cell": {"a": 4.243, "b": 5.447, "c": 5.054}, "sites": [["Cu", "2a", 0.25, 0.25, 0.2171], ["Cu", "4e", 0.25, 0.504, 0.6452], ["Sb", "2b", 0.25, 0.75, 0.1594]], "relaxed_in": "r²SCAN", "starting_structure": "a calculated one from the Materials Project"}, "values": {"energy_to_exchange_two_nearby_atoms_eV": 0.85}, "ground_state": {"method": "r²SCAN", "program": "dft", "energy_above_hull_meV_per_atom": 101, "magnetic_order": "none"}, "notes_on_the_results": {"notes": ["The cheapest pair is Cu2–Sb (2.80 Å), whose exchange takes 0.85 eV.", "The mean distance to the atoms that were nearest to each site goes from 2.66 to 2.73 Å with Sb on Cu2's site (8 Cu and 2 Sb, which end at 2.57 to 3.13 Å) and from 2.79 to 2.64 Å with Cu on Sb's site (11 Cu and 1 Sb, which end at 2.50 to 2.84 Å). Those atoms are each site's nearest before the swap, and needn't be so afterwards. The distances that shorten by 0.4 Å or more, to under 3.6 Å, are 1 Cu–Cu from 2.92 to 2.50 Å, 3 Cu–Cu from 3.20 to 2.68 Å and 1 Cu–Cu from 3.20 to 2.77 Å.", "The final run's finer k-points raised the swap's energy by 0.15 eV, which is included. A learned potential (PET-OMat) gave DFT its first guesses, and found no other low minimum by pushing the atoms around this pair, leaving aside any in which it goes back. Also relaxed: Cu2–Sb (2.72 Å), 0.29 eV higher; Cu1–Sb (2.74 Å), 0.35 eV higher; Cu2–Sb (2.92 Å), 0.55 eV higher; Cu1–Sb (2.85 Å), 0.55 eV higher. That comparison is only on the relaxation's coarser k-points.", "The remaining notes are on the crystal's structure and ground state.", "Another structure of this formula, one built by analogy with a form of Cu₃As, in space group I-43d, lies 11 meV per atom below the crystal."]}, "run_times": {"this_property": ["The learned potential PET-OMat, relaxations of a supercell with an antisite pair (64 atoms, 5 defect positions): 43 s on 16 vCPUs (AMD EPYC).", "r²SCAN relaxation in a fixed cell, 6 runs (64 atoms, 16 k-points): from 44 s (4 steps) to 1.8 min (6 steps) on 16 vCPUs, summing to 7.2 min.", "r²SCAN single point, 12 runs (64 atoms): from 84 s (16 k-points, spin-polarised) to 3.7 min (144 k-points) on 16 vCPUs (AMD EPYC), summing to 24 min.", "r²SCAN single point, 2 runs (8 atoms): 5 s (128 k-points) and 28 s (1,152 k-points) on 4 vCPUs.", "Together these used 8.5 vCPU-hours.", "Its runs, timed or not, include those on the perfect crystal."]}}